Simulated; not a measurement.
{"formula": "C15H17N3O", "space_group": "P-1", "property": "refractive index and optical absorption", "method": {"name": "r²SCAN+rVV10 by independent particles, moved to HSE06's gap, without excitons, local fields, phonons or spin–orbit coupling", "program": "dft", "known_error": "In our tests on three crystals of molecules or rare-gas atoms the refractive index was 6 to 9% too high, partly because their relaxed cells are denser than the measured ones."}, "notes": ["Local fields, which are strong in a molecule or a molecular ion, would lower the index most along its bonds, and can halve the birefringence, though they hardly changed a carbonate's.", "The onsets rest on HSE06's gap, which is too narrow in such crystals, and leave out excitons, which lower a real edge and so take back much of that error, or reverse it. In our two tests, that gap lay 0.3 and 0.4 eV above the measured edge of absorption.", "Coordinates of k are in the reciprocal axes of the conventional cell.", "The remaining notes are on the crystal's structure and ground state.", "In a crystal of molecules, the gap in r²SCAN+rVV10 was typically 35 to 45% narrower than by G₀W₀ in our tests."], "structure": {"cell": {"a": 6.767, "b": 6.984, "c": 14.645, "alpha": 81.01, "beta": 82.1, "gamma": 65.63}, "sites": [["C", "2i", 0.0147, 0.1785, 0.3565], ["C", "2i", 0.0638, 0.0677, 0.7178], ["C", "2i", 0.0631, 0.0454, 0.2867], ["C", "2i", 0.1427, 0.308, 0.3595], ["C", "2i", 0.1612, 0.8057, 0.5774], ["C", "2i", 0.2173, 0.6625, 0.5031], ["C", "2i", 0.2357, 0.0529, 0.6516], ["C", "2i", 0.2303, 0.5174, 0.8445], ["C", "2i", 0.2457, 0.3231, 0.8893], ["C", "2i", 0.2831, 0.9227, 0.5817], ["C", "2i", 0.3937, 0.5265, 0.7769], ["C", "2i", 0.4108, 0.8553, 0.1984], ["C", "2i", 0.4199, 0.1336, 0.8689], ["C", "2i", 0.427, 0.9272, 0.9159], ["C", "2i", 0.4308, 0.6557, 0.2443], ["H", "2i", 0.0289, 0.1635, 0.7743], ["H", "2i", 0.0527, 0.4728, 0.3319], ["H", "2i", 0.0822, 0.71, 0.4596], ["H", "2i", 0.0937, 0.6602, 0.8625], ["H", "2i", 0.1076, 0.0668, 0.9706], ["H", "2i", 0.1178, 0.3213, 0.9421], ["H", "2i", 0.1723, 0.3103, 0.4307], ["H", "2i", 0.2517, 0.4993, 0.5331], ["H", "2i", 0.2487, 0.1704, 0.187], ["H", "2i", 0.2992, 0.2487, 0.3191], ["H", "2i", 0.2998, 0.6332, 0.9786], ["H", "2i", 0.3351, 0.1393, 0.6562], ["H", "2i", 0.3103, 0.7055, 0.0777], ["H", "2i", 0.3055, 0.6461, 0.2969], ["H", "2i", 0.3593, 0.6645, 0.4585], ["H", "2i", 0.3846, 0.6773, 0.7412], ["H", "2i", 0.4193, 0.9069, 0.5306], ["O", "2i", 0.4174, 0.2449, 0.0946], ["N", "2i", 0.2262, 0.7527, 0.0198], ["N", "2i", 0.2341, 0.0351, 0.2183], ["N", "2i", 0.2488, 0.9353, 0.9732]], "relaxed_in": "r²SCAN+rVV10", "starting_structure": "a measured one from the Crystallography Open Database"}, "values": {"refractive_index_at_long_wavelengths": 1.81, "electronic_permittivity": 3.28, "refractive_index_at_589_nm": 1.88, "refractive_index_at_589_nm_by_polarisation": {"at 35° from c": 1.64, "at 9° from b": 1.92, "at 46° from a": 2.05}, "birefringence_at_long_wavelengths": 0.34, "birefringence_at_589_nm": 0.406, "abbe_number": 16, "onset_of_direct_absorption_at_1_per_μm_eV": 3.7, "onset_above_band_gap_eV": 0.12, "onset_of_direct_absorption_at_10_per_μm_eV": 3.72, "direct_absorption_at_589_nm_per_μm": 0, "efficiency_of_an_ideal_solar_cell_0.5_μm_thick_by_direct_absorption_percent": 0.5}, "ground_state": {"method": "r²SCAN+rVV10", "program": "dft", "energy_above_hull_meV_per_atom": 164, "magnetic_order": "none"}, "notes_on_the_results": {"notes": ["Every transition is moved up by 0.73 eV, which makes the least direct gap 3.70 eV, as in HSE06. The band gap in HSE06 is 3.58 eV, and without phonons nothing is absorbed between the two.", "The transition across r²SCAN+rVV10's least direct gap, at the zone-boundary point k = (0.5, 0, 0), is weak: its Kane energy 2|p|²/m is 0.69 eV, as a mean over polarisations. The first transition at that point whose mean Kane energy is 1 eV or more lies 0.83 eV higher. But absorption is strong just above that gap, so the transition across the least direct gap doesn't describe the edge.", "Some polarisation reaches 1 per μm at 3.70 eV, and at 4.36 eV all of them do, a spread of 0.66 eV. The first polarisation lies at 49° from c and the last at 30° from c, 54° apart. In between, the strongest absorption falls back to 0.00 per μm, at 4.20 eV.", "Up to 11 eV, the mean ε₂, smoothed by 0.1 eV, has peaks of 2.1 at 3.9 eV, 2.7 at 4.5 eV, 4.4 at 5.5 eV and 1.1 at 7.6 eV."]}, "run_times": {"this_property": ["HSE06 single point with band energies (72 atoms, 18 k-points, bands at 6 k-points): 39 s on 32 vCPUs (Intel Xeon).", "r²SCAN+rVV10 single point with independent-particle optics (72 atoms, 32 k-points, 16-point k-mesh for the optics, 258 bands, k·p interpolation between the k-points): 57 s on 16 vCPUs (Intel Xeon).", "r²SCAN+rVV10 single point with independent-particle optics (72 atoms, 32 k-points, 1 k-point for the optics, 97 empty bands): 40 s on 16 vCPUs (Intel Xeon).", "Together these used 47 vCPU-minutes."]}}